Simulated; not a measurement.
{"formula": "BaBi2S4", "space_group": "Cmcm", "property": "relaxed structure and formation energy", "method": {"name": "r²SCAN+rVV10", "program": "dft"}, "notes": ["A learned potential took the relaxation's first steps, and DFT finished it. No distortion of lower symmetry was looked for, except any that an order of spins or orbitals brings, so the crystal may be unstable against one.", "The values with spin–orbit coupling rest on a further run, with no atom moved. All the others leave it out. In our tests on four compounds of Pb, formation energies lay 0.12 eV per atom below measured enthalpies on average without the coupling, and 0.03 below with it.", "The hull is built from a list of measured and predicted phases of these elements, in the same method. Most of those were relaxed by a learned potential and then loosely by DFT, which in a few left the potential's cell as it was.", "Without spin–orbit coupling, which lowers free atoms of Tl, Pb, Bi and Po, the cohesive energy is too high.", "A label such as S1 counts that element's sites, in the structure's order.", "The formation energy is relative to bcc Ba, rhombohedral Bi and orthorhombic S₈.", "Its two gaps alone don't show whether spin–orbit coupling has inverted the bands.", "Without spin–orbit coupling, the gap in r²SCAN+rVV10 of a compound of Pb, Bi or Po can be far wider than the real one, as it is in PbTe and Bi₂Te₃.", "With spin–orbit coupling a gap in r²SCAN+rVV10 is usually too narrow, unless the bands are inverted, so it needn't be nearer the real one than the gap without."], "values": {"formation_energy_eV_per_atom": -1.052, "energy_above_hull_meV_per_atom": 32, "cohesive_energy_eV_per_atom": 3.86, "band_gap_eV": 1.17, "gap_is_direct": true, "least_direct_gap_eV": 1.17, "density_g_per_cm3": 5.96, "volume_Å3_per_atom": 27.19, "magnetic_order": "none", "formation_energy_with_spin_orbit_eV_per_atom": -0.953, "band_gap_with_spin_orbit_eV": 0.51, "least_direct_gap_with_spin_orbit_eV": 0.51, "dimensions_of_bonding": 3, "is_polar": false, "nearest_neighbours_Å": {"Bi–S": 2.7, "Ba–S": 3.06}, "neighbours": {"Ba": "8 S (2 at 3.06, 4 at 3.22 and 2 at 3.77 Å) [1 more S at 4.45 Å]", "Bi": "6 S at 2.70 to 2.90 Å [BiS₆ octahedron, angles 84 to 95°]", "S1": "4 Bi at 2.90 Å and 2 Ba at 3.77 Å", "S2": "2 Bi at 2.70 Å (135° apart) and 2 Ba at 3.06 Å", "S3": "3 Bi (2 at 2.79 and 1 at 2.86 Å) and 2 Ba at 3.22 Å"}, "lowest_mixture_of_other_formulas": [{"formula": "Bi2S3", "space_group": "Pnma", "share_of_atoms": 0.714, "formation_energy_eV_per_atom": -0.454, "structure_is_from": "the Materials Project"}, {"formula": "BaS", "space_group": "Fm-3m", "share_of_atoms": 0.286, "formation_energy_eV_per_atom": -2.448, "structure_is_from": "the Materials Project"}], "energy_above_that_mixture_meV_per_atom": -28}, "structure": {"cell": {"a": 4.101, "b": 13.447, "c": 13.808}, "sites": [["Ba", "4c", 0, 0.112, 0.25], ["Bi", "8f", 0, 0.3659, 0.0696], ["S", "4a", 0, 0, 0], ["S", "4c", 0, 0.4428, 0.25], ["S", "8f", 0, 0.2674, 0.6142]], "relaxed_in": "r²SCAN+rVV10", "before_relaxation": {"source": "a calculated one from the Alexandria database", "space_group": "Cmcm", "cell": {"a": 4.144, "b": 13.594, "c": 13.965}, "sites": [["Ba", "4c", 0, 0.1117, 0.25], ["Bi", "8f", 0, 0.3662, 0.0696], ["S", "4a", 0, 0, 0], ["S", "4c", 0, 0.4437, 0.25], ["S", "8f", 0, 0.267, 0.613]]}}, "notes_on_the_results": {"notes": ["Through its 8 S, Ba shares faces with 2 Ba, edges with 10 Bi, and corners with 2 Ba and 4 Bi. Through its 6 S, Bi shares edges with 5 Ba and 5 Bi, and corners with 2 Ba and 3 Bi (Bi–S–Bi 135 to 180°).", "The crystal lies 32 meV per atom above another structure of this formula, one from the Materials Project in space group P-6. That structure has a formation energy of −1.084 eV per atom and 27.0 Å³ per atom, and is listed with 63 atoms in its primitive cell. On its own mesh of k-points, that structure's gap is 1.5 eV in r²SCAN+rVV10.", "No moments survive from a start with parallel spins.", "The band gap is direct, at the zone-boundary point k = (0, 1, 0). Here k is in the reciprocal axes of the conventional cell."], "on_the_method": {"known_error": "On compounds with a large volume per atom in our tests, it missed measured formation enthalpies by 0.06 eV per atom and volumes by 1.7% on average. Its competing phases and elements may have used any of our builds. Put on one zero, their energies agreed within 0.13 meV per atom in nine of ten, but about one magnetic run in fifty ended in another state."}}, "run_times": {"relaxation_and_ground_state": ["The learned potential PET-MAD, first guess at the structure, which DFT may not use (14 atoms): 11 s on 4 vCPUs (Intel Xeon).", "r²SCAN+rVV10 single point, 3 runs (14 atoms): from 7 s (20 k-points) to 17 s (96 k-points) on 4 vCPUs (AMD EPYC), summing to 40 s.", "r²SCAN+rVV10 relaxation (14 atoms, 24 k-points, 5 steps): 7 s on 16 vCPUs (AMD EPYC).", "r²SCAN+rVV10 single point with band energies (14 atoms, 24 k-points, bands at 60 k-points): 7 s on 16 vCPUs (AMD EPYC).", "r²SCAN+rVV10 single point with band energies (14 atoms, 24 k-points, bands at 19 k-points): 11 s on 4 vCPUs (AMD EPYC).", "r²SCAN+rVV10+SOC single point with band energies, 2 runs (14 atoms, 20 k-points): 12 s (bands at 11 k-points) and 17 s (with a search for the band edges over many further k-points) on 16 vCPUs (AMD EPYC).", "Together these used 16 vCPU-minutes."]}}